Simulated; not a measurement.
{"formula": "Sr3Co2O6", "space_group": "C2/c", "property": "magnetic ground state among collinear orders", "method": {"name": "r²SCAN+U (U = 2.3 eV on Co)", "program": "dft", "known_error": "On oxides and halides with a U in our tests, it told rightly whether a magnet has a net moment or is an antiferromagnet in 158 of 184, missed measured ordered moments by 0.3 μB on average, and gave an order to 10 of 11 that really have none. Its competing phases and elements may have used one too. Put on one zero, their energies agreed within 0.13 meV per atom in nine of ten, but about one magnetic run in fifty ended in another state."}, "notes": ["The moments are spins alone, and a site's is that within a sphere whose radius is about 0.4 of its atom's shortest bond.", "A label such as Co2 counts that element's sites, in the structure's order.", "In our tests on oxides, the gap in r²SCAN with a U missed measured ones by 0.5 eV on average, and was about as often too wide as too narrow.", "With a U, an order of the d orbitals can distort a crystal far more than it really does."], "caution": "Some of these results are doubtful; see the notes after them.", "structure": {"cell": {"a": 9.001, "b": 9.531, "c": 6.512, "beta": 95.2}, "sites": [["Sr", "4e", 0, 0.1171, 0.25], ["Sr", "8f", 0.1872, 0.4331, 0.3802], ["Co", "4c", 0.25, 0.25, 0], ["Co", "4e", 0, 0.7448, 0.25], ["O", "8f", 0.0609, 0.3431, 0.0254], ["O", "8f", 0.1255, 0.0937, 0.9061], ["O", "8f", 0.2225, 0.3124, 0.7173]], "relaxed_in": "r²SCAN+U (U = 2.3 eV on Co)", "starting_structure": "a calculated one from the Materials Project"}, "values": {"magnetic_order": "antiferromagnetic", "kind_of_order_is_decided_in_this_method": false, "net_moment_μB_per_formula_unit": 0.0, "site_moments_μB": {"Co2": [2.94, -2.94], "O1": [0.16, -0.16], "O2": [0.13, -0.13], "O3": [0.12, -0.12]}, "list_of_orders": [{"order": "the ground state's order (spins opposed in none of the Co2–Co2 pairs at 5.31 Å and half at 5.69 Å)", "energy_meV_per_magnetic_atom": -1.0}, {"order": "spins opposed in none of the Co2–Co2 pairs at 5.31 Å and all at 5.69 Å", "energy_meV_per_magnetic_atom": -0.7}, {"order": "parallel spins", "energy_meV_per_magnetic_atom": 0}, {"order": "spins opposed in half of the Co2–Co2 pairs at 5.31 Å and half at 5.69 Å", "energy_meV_per_magnetic_atom": 0.2}, {"order": "spins opposed in all of the Co2–Co2 pairs at 5.31 Å and none at 5.69 Å", "energy_meV_per_magnetic_atom": 1.5}]}, "measured": ["Measured on Sr3Co2O6 (R-3c): saturation moment per atom 0.4091 μB (powder, in a saturating field, SQUID magnetometry)."], "ground_state": {"method": "r²SCAN+U", "program": "dft", "energy_above_hull_meV_per_atom": 0}, "notes_on_the_results": {"notes": ["By their coarse meshes of k-points, the list's energies can be several meV off.", "The crystal's relaxation began in space group R-3c with 22 atoms in the primitive cell, and didn't keep that symmetry.", "Spins are parallel out to 5.31 Å, and opposed in half of the Co2–Co2 pairs at 5.69 Å and in all at 5.79 Å. The spins form alternating (−1 1 1) layers, 4.8 Å apart.", "This is the lowest state found from 17 collinear starts. The list's distances and energies, per magnetic atom, are from rougher runs with fewer k-points, on the structure relaxed from parallel spins. With the full k-points, and relaxed only where that promised a gain, this state lies 1.0 meV per magnetic atom below parallel spins. Relaxing this order promised next to no gain, so its structure is the one to which the parallel start relaxed. The list leaves out further states, from +0.4 up. The atoms that count as magnetic here are half of the Co.", "The electrons with a U may settle in several states, and this is the lowest that a search found in this cell. The orbitals with a U have less symmetry than the starting structure, and the atoms were free to follow. A run that starts from free atoms' orbitals, with high parallel spins, ends instead in a metal. Before DFT's relaxation, which may have begun from a structure that a learned potential had relaxed, that lies 153 meV per atom above the lowest state that a search of the orbitals finds."]}}